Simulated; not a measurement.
{"formula": "Tl2Ag2NpSe4", "space_group": "C2/m", "property": "altermagnetism and spin splitting", "method": {"name": "r²SCAN+rVV10", "program": "dft", "known_error": "Its classing of a given order agreed with a second analysis for all 137 antiferromagnets in our tests, so it is as sure as the calculated order and structure."}, "notes": ["These values belong to the calculated collinear order, which may well not be the real one, and another order would have others.", "The values leave out spin–orbit coupling.", "The remaining notes are on the crystal's structure and ground state.", "A partly filled 5f shell has several states in r²SCAN, and a calculation can end in one that is up to 0.1 eV per atom above the lowest, with another gap and another ranking of the magnetic orders.", "The moments on neptunium are the spins alone, without the orbital moment, which opposes the spin and is usually as large or larger. The real moments on neptunium, and their order, may be quite different, or they may vanish.", "r²SCAN puts the filled 5f levels of neptunium too high and the empty ones too low, so the real gap may be much wider than r²SCAN's.", "With spin–orbit coupling a gap in r²SCAN+rVV10 is usually too narrow, so it needn't be nearer the real one than the gap without.", "r²SCAN+rVV10 can choose the wrong magnetic order, or give one to a crystal that really has none."], "caution": "The crystal's structure or ground state is in some doubt; see the notes after the results.", "values": {"is_altermagnet": false, "largest_spin_moment_within_a_sphere_μB": 3.12}, "structure": {"cell": {"a": 15.279, "b": 4.206, "c": 7.862, "beta": 111.26}, "sites": [["Tl", "4i", 0.1358, 0, 0.5747], ["Ag", "4i", 0.3177, 0, 0.0173], ["Np", "2a", 0, 0, 0], ["Se", "4i", 0.1964, 0, 0.2058], ["Se", "4i", 0.4925, 0, 0.2425]], "relaxed_in": "r²SCAN+rVV10", "starting_structure": "a calculated one from the Alexandria database"}, "ground_state": {"method": "r²SCAN+rVV10", "program": "dft", "energy_above_hull_meV_per_atom": 0, "magnetic_order": "antiferromagnetic"}, "notes_on_the_results": {"notes": ["In the calculated order, spins are opposed in all of the Np–Np pairs at 4.21 Å. The real crystal's pattern can be another.", "It isn't an altermagnet, since a translation takes one spin's atoms to the other's, which makes the two spins' bands the same at every k-point. None of the orders that were searched is one.", "The remaining notes are on the crystal's structure and ground state.", "The ground state's band edges weren't searched for again with spin–orbit coupling, so its gap with that may be too wide."]}}